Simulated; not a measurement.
{"formula": "Ca2InBiAs", "space_group": "P2_1/m", "property": "optical response and colour of a metal", "method": {"name": "r²SCAN+rVV10", "program": "dft", "known_error": "In our tests on 21 metals, its reflectance near 633 nm missed the measured one by 4 percentage points in the median, but by 19 to 28 in copper, TiN and AuAl₂, and in an earlier test by 38 in VN."}, "notes": ["The spectrum is that of independent particles, without local fields or spin–orbit coupling. The free electrons' damping isn't calculated, but taken as 0.1 eV. The transitions between bands are smeared by 0.1 eV, and their lifetimes, which would smooth peaks and dips, are left out.", "The lowest plasmon is taken as the first energy at which ε₁ rises through zero with an ε₂ under 2, or under 5 if that zero is sharp. The strongest peak of energy loss can lie far higher. Over 8 eV ε₁ often grazes zero, so the plasmon can be many eV wide, and another zero could have counted. Its energy hasn't been tested against measurement."], "values": {"unscreened_plasma_energy_of_free_electrons_eV": 4.13, "least_unscreened_plasma_energy_over_polarisations_eV": 0.62, "polarisation_of_plasmon_and_onset": "in the direction in which the crystal conducts best", "lowest_plasmon_eV": 12.55, "interband_onset_eV": null, "reflectance_percent": {"450 nm": 38, "550 nm": 43, "633 nm": 51, "650 nm": 52}, "permittivity_at_633_nm": {"ε1": 2.2, "ε2": 7.9}, "dip_in_reflectance": {"wavelength_nm": 470, "reflectance_percent": 38}, "interband_ε2": {"0.5 eV": 25, "0.75 eV": 27, "1 eV": 15, "1.25 eV": 13, "1.5 eV": 9.5, "2 eV": 7.6, "3 eV": 11, "5 eV": 7.9}, "colour_CIELAB": {"L*": 72, "a*": 5, "b*": 6, "C*": 8}, "sunlight_absorbed_by_an_opaque_piece_percent": 47, "daylight_through_a_10_nm_film_percent": 42, "width_of_hyperbolic_range_eV": 0.63, "absorption_of_a_small_sphere_in_water_um2_per_um3": {"400 to 700 nm": 22, "700 to 1350 nm": 5.4}, "mean_interband_ε2_from_800_to_2500_nm": 19}, "structure": {"cell": {"a": 8.426, "b": 4.426, "c": 8.388, "beta": 116.19}, "sites": [["Ca", "2e", 0.0493, 0.25, 0.3384], ["Ca", "2e", 0.5623, 0.25, 0.701], ["In", "2e", 0.6192, 0.25, 0.0944], ["Bi", "2e", 0.1488, 0.25, 0.9903], ["As", "2e", 0.7212, 0.25, 0.4443]], "relaxed_in": "r²SCAN+rVV10", "starting_structure": "a calculated one from the Alexandria database"}, "ground_state": {"method": "r²SCAN+rVV10", "program": "dft", "energy_above_hull_meV_per_atom": 34, "magnetic_order": "none"}, "notes_on_the_results": {"notes": ["A reflectance is a flat surface's at normal incidence, and the colour is that of its mirror reflection in daylight. They and ε are means over polarisations. The film is free-standing, and the sunlight is AM1.5G. The sphere is far smaller than the wavelength, and a value for a range is a mean over photon energy. The dip is the lowest clear local minimum from 390 to 750 nm, and its place is only rough.", "The crystal is so anisotropic that the film is calculated from the whole tensor of ε, and not from its mean. The film's value is the daylight that passes through flat grains which are much wider than the wavelength, averaged over all their orientations, for unpolarised light that falls face on. A single crystal 10 nm thick would pass 38 to 51%, depending on its orientation. A film whose grains are far smaller than its thickness would pass 41%, by Bruggeman's effective medium. We haven't tested either model of the grains against a measured film, and grains of a size between them can give a value outside both.", "The free electrons' plasma energy is 4.13 eV (5.3 along a, 4.7 along b and 0.6 perpendicular to the ab plane). The plasmon is given for light polarised in the direction in which the crystal conducts best. That polarisation's ε₁ first rises through zero at 2.45 eV, but with an ε₂ of 6.9 that is too damped to count as a plasmon. The lowest zero that is sharp, or has little loss, is the plasmon at 12.55 eV.", "Up to 8 eV, the mean ε₂ of the transitions between bands has local peaks of 36 at 0.6 eV and 12 at 3.4 eV. For light polarised in the direction in which the crystal conducts best, the ε₂ of the transitions between bands is already over 1 at 0.3 eV, the lowest energy that is looked at, so no onset is given. A clear window, in which it stays under 1 just above the plasmon, is looked for only where the plasmon lies under 5 eV.", "At 633 nm, by axis, ε is −5.7 + 8.1i along a, −4.8 + 7.9i along b and 17 + 7.6i perpendicular to the ab plane. Depending on the polarisation, the reflectance runs from 40 to 58%, a contrast of 18 points.", "The absorption of a small sphere of it in water has no strong, clear peak between 0.5 and 5 eV, but rises to 65 μm² per μm³ by 5 eV. The sphere's plasmon needs ε₁ near −3.5 and a small ε₂.", "From 0.76 eV to 1.39 eV the crystal is hyperbolic: ε₁ is negative for one polarisation and positive for another, and in both larger in size than ε₂. The loss matters least at 1.00 eV, where ε is −34 + 20i along a and 16 + 3.0i perpendicular to the ab plane. Its lower end is set by the negative ε₁, and just beyond it ε is −56 + 57i along a. Its upper end is set by the negative ε₁, and just beyond it ε is −12 + 12i along a."]}, "run_times": {"this_property": ["r²SCAN+rVV10 single point with independent-particle optics (10 atoms, 210 k-points, 105-point k-mesh for the optics, 161 bands, k·p interpolation between the k-points): 57 s on 16 vCPUs (AMD EPYC)."]}}